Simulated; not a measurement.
{"formula": "Sc4Rh2PdZn", "space_group": "R-3m", "property": "plasma frequency and Fermi velocity", "method": {"name": "r²SCAN", "program": "The DFT code and BoltzTraP2 26.3.1", "known_error": "In our tests on 28 metals, its plasma frequencies missed the measured ones by 13% in the median and were mostly too high, most of all in the magnets Fe and FeSn, at 1.7 and 2.6 times the measured."}, "notes": ["BoltzTraP2 interpolated the bands from 396 irreducible k-points. The sums over the Fermi surface are at 300 K, without spin–orbit coupling. The plasma frequency is Drude's, unscreened. All electrons are taken to have one mean free path λ, which isn't calculated. Correlations that make electrons heavier are left out."], "values": {"plasma_frequency_eV": 4.96, "rms_fermi_velocity_1e5_m_per_s": 5.48, "resistivity_times_mean_free_path_1e-16_ohm_m2": 11.5, "lowest_plasma_frequency_eV": 4.78, "highest_plasma_frequency_eV": 5.04, "resistivity_times_mean_free_path_along_best_axis_1e-16_ohm_m2": 11.3, "resistivity_times_mean_free_path_along_worst_axis_1e-16_ohm_m2": 12.1}, "structure": {"cell": {"a": 4.603, "c": 22.659}, "sites": [["Sc", "6c", 0, 0, 0.1241], ["Sc", "6c", 0, 0, 0.3744], ["Rh", "6c", 0, 0, 0.2497], ["Pd", "3a", 0, 0, 0], ["Zn", "3b", 0, 0, 0.5]], "relaxed_in": "r²SCAN", "starting_structure": "a calculated one from the Alexandria database"}, "ground_state": {"method": "r²SCAN", "program": "dft", "energy_above_hull_meV_per_atom": 29, "magnetic_order": "none"}, "notes_on_the_results": {"notes": ["The plasma frequency is 5.04 eV in the ab plane and 4.78 along c, with a root mean square of 4.96. On their own k-mesh, these sums have 0.54 states per eV and atom at the Fermi level.", "The resistivity times λ is 11.3 × 10⁻¹⁶ Ω m² in the ab plane and 12.1 along c, with a harmonic mean of 11.5."]}, "run_times": {"this_property": ["r²SCAN single point with band energies, 2 runs (8 atoms, 392 k-points): 13 s (bands at 58 k-points) and 16 s (bands at 144 k-points) on 4 vCPUs (AMD EPYC).", "r²SCAN single point with band energies, 3 runs (8 atoms, 392 k-points): from 11 s (bands at 396 k-points) to 13 s (bands at 320 k-points) on 16 vCPUs (AMD EPYC), summing to 37 s.", "BoltzTraP2, band interpolation and Boltzmann transport, 3 runs (8 atoms, 4 bands): from 7 s (58 irreducible k-points) to 8 s (396 irreducible k-points) on 4 vCPUs (AMD EPYC), summing to 23 s.", "Together these used 13 vCPU-minutes."]}}